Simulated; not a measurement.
{"formula": "Ca2Au2InAl3", "space_group": "Cm", "property": "surface energy and work function", "of": {"face": "(0 1 0)", "termination": "Ca2Au2InAl3, with Ca2Au2InAl3 at 2.21 Å beneath it as cut"}, "method": {"name": "r²SCAN on a slab", "program": "dft", "known_error": "In our r²SCAN tests, work functions were 0.2 eV too low on average and up to 0.7 (37 faces of 16 crystals), and five elements' mean surface energies within 21% of measurement; compounds' are untested."}, "notes": ["The surface stress is rough: in our test on one face of a metal, it went from 0.8 to 1.9 N/m with the mesh and the thickness.", "The cut breaks 15.9 Ca–Al (3.12 to 3.54 Å), 7.9 Au–Al (2.66 to 2.71 Å), 5.3 Ca–Au (3.12 to 3.20 Å), 5.3 Ca–In (3.20 to 3.37 Å), 2.6 Au–In (2.87 Å) and 2.6 In–Al (3.30 Å) bonds per nm², for the two new faces together.", "The slab is bare and stoichiometric. A learned potential (PET-OMat) chose its cut and starting positions, from which r²SCAN relaxed it. A reconstruction may have been missed, and no other thickness was tried.", "The values leave out spin–orbit coupling."], "structure": {"cell": {"a": 10.521, "b": 4.41, "c": 7.193, "beta": 90.42}, "sites": [["Ca", "2a", 0, 0, 0], ["Ca", "2a", 0.1455, 0, 0.515], ["Au", "2a", 0.2794, 0, 0.004], ["Au", "2a", 0.8548, 0, 0.5289], ["In", "2a", 0.4459, 0, 0.3125], ["Al", "2a", 0.4298, 0, 0.709], ["Al", "2a", 0.71, 0, 0.8217], ["Al", "2a", 0.7238, 0, 0.2065]], "relaxed_in": "r²SCAN", "starting_structure": "a calculated one from the Open Quantum Materials Database", "slab": {"atoms": 40, "thickness_A": 11.0, "surface_cell": {"a": 7.19, "b": 10.52, "gamma": 89.6}}}, "values": {"surface_energy_J_per_m2": 1.11, "work_function_eV": 3.87, "tensile_surface_stress_averaged_over_directions_N_per_m": 1.6, "outer_atoms_move_out_from_slab_middle_A": {"Ca": 0.11, "Au": -0.12, "In": 0.22, "Al": 0.0}}, "ground_state": {"method": "r²SCAN", "program": "dft", "energy_above_hull_meV_per_atom": 33, "magnetic_order": "none"}, "run_times": {"this_property": ["The learned potential PET-OMat, first guess at the structure, which DFT may not use (8 atoms): 8 s on 4 vCPUs (AMD EPYC).", "The learned potential PET-OMat, screening and relaxations of candidate slabs, 3 runs (at most 112 atoms): from 23 s (1 face) to 3.1 min (14 faces) on 16 vCPUs, summing to 4.0 min.", "r²SCAN relaxation in a fixed cell, 4 runs (cell with vacuum): from 27 s (16 atoms, 81 k-points, 5 steps) to 1.9 min (40 atoms, 24 k-points, 5 steps) on 16 vCPUs, summing to 3.8 min.", "r²SCAN single point, 8 runs: from 16 s (8 atoms, 1,440 k-points) to 2.8 min (40 atoms, 48 k-points, cell with vacuum) on 16 vCPUs, summing to 7.0 min.", "Together these used 3.9 vCPU-hours.", "These runs were for 4 cuts of its faces together."]}}